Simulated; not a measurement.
{"formula": "NaAgSn2Cl6", "space_group": "R3", "property": "relaxed structure and formation energy", "method": {"name": "r²SCAN+rVV10", "program": "dft"}, "notes": ["The values with spin–orbit coupling rest on a further run, with no atom moved. All the others leave it out.", "The hull is built from a list of measured and predicted phases of these elements, in the same method. Most of those were relaxed by a learned potential and then loosely by DFT, which in a few left the potential's cell as it was.", "In our tests the cohesive energies of 22 transition metals missed by 0.4 eV per atom on average, and a compound carries its elements' errors in proportion.", "A label such as Sn1 counts that element's sites, in the structure's order.", "The formation energy is relative to bcc Na, fcc Ag, grey Sn and Cl₂ molecules.", "Our list of phases has no other structure of this formula, so none was compared.", "r²SCAN+rVV10 puts Cu's and Ag's filled d levels too high, so such a compound's gap is typically 1 to 2 eV too narrow, and can close."], "values": {"formation_energy_eV_per_atom": -1.26, "energy_above_hull_meV_per_atom": 39, "cohesive_energy_eV_per_atom": 3.17, "band_gap_eV": 3.61, "gap_is_direct": false, "least_direct_gap_eV": 3.72, "density_g_per_cm3": 3.49, "volume_Å3_per_atom": 27.64, "magnetic_order": "none", "formation_energy_with_spin_orbit_eV_per_atom": -1.253, "band_gap_with_spin_orbit_eV": 3.52, "least_direct_gap_with_spin_orbit_eV": 3.57, "dimensions_of_bonding": 3, "is_polar": true, "nearest_neighbours_Å": {"Ag–Cl": 2.62, "Sn–Cl": 2.63, "Na–Cl": 2.7}, "neighbours": {"Na": "6 Cl (3 at 2.70 and 3 at 2.82 Å) [NaCl₆ octahedron, angles 78 to 105°]", "Ag": "6 Cl (3 at 2.62 and 3 at 2.92 Å) [AgCl₆ octahedron, uneven bonds, angles 75 to 110°]", "Sn1": "6 Cl (3 at 2.66 and 3 at 3.12 Å)", "Sn2": "6 Cl (3 at 2.63 and 3 at 3.17 Å) [SnCl₃ trigonal pyramid]", "Cl1": "2 Sn at 2.63 and 3.12 Å, 1 Na at 2.70 Å and 1 Ag at 2.92 Å", "Cl2": "1 Ag at 2.62 Å, 2 Sn at 2.66 and 3.17 Å and 1 Na at 2.82 Å"}, "shortest_distances_of_other_pairs_Å": {"Na–Sn": 3.64, "Ag–Sn": 3.73}, "lowest_mixture_of_other_formulas": [{"formula": "NaSn2Cl5", "space_group": "Pnnm", "share_of_atoms": 0.8, "formation_energy_eV_per_atom": -1.456, "structure_is_from": "the Materials Project"}, {"formula": "AgCl", "space_group": "Fm-3m", "share_of_atoms": 0.2, "formation_energy_eV_per_atom": -0.673, "structure_is_from": "the Materials Project"}], "energy_above_that_mixture_meV_per_atom": 39}, "structure": {"cell": {"a": 7.307, "c": 17.934}, "sites": [["Na", "3a", 0, 0, 0], ["Ag", "3a", 0, 0, 0.4897], ["Sn", "3a", 0, 0, 0.2029], ["Sn", "3a", 0, 0, 0.6977], ["Cl", "9b", 0.0391, 0.7414, 0.6058], ["Cl", "9b", 0.0378, 0.2963, 0.1082]], "relaxed_in": "r²SCAN+rVV10", "before_relaxation": {"source": "a calculated one from the Alexandria database", "space_group": "R3", "cell": {"a": 7.321, "c": 19.181}, "sites": [["Na", "3a", 0, 0, 0], ["Ag", "3a", 0, 0, 0.4897], ["Sn", "3a", 0, 0, 0.1943], ["Sn", "3a", 0, 0, 0.6895], ["Cl", "9b", 0.0254, 0.727, 0.6044], ["Cl", "9b", 0.0289, 0.2996, 0.1062]]}}, "notes_on_the_results": {"notes": ["DFT reaches this structure both by itself and after a learned potential has taken the relaxation's first steps. No distortion of lower symmetry was looked for, except any that an order of spins or orbitals brings, so the crystal may be unstable against one.", "Through its 6 Cl, Na shares a face with 1 Sn, edges with 3 Sn, and corners with 6 Ag and 3 Sn. Through its 6 Cl, Ag shares a face with 1 Sn, edges with 3 Sn, and corners with 6 Na and 3 Sn. Through its 6 Cl, Sn1 shares a face with 1 Na, edges with 3 Ag, and corners with 3 Na and 6 Sn (Sn–Cl–Sn 126 to 127°). Through its 6 Cl, Sn2 shares a face with 1 Ag, edges with 3 Na, and corners with 3 Ag and 6 Sn (Sn–Cl–Sn 126 to 127°).", "No moments survive from a start with parallel spins.", "The band gap is indirect, from Γ to the zone-boundary point k = (0, 0.5, 1). The least direct gap lies at a point near k = (0.03, 0.22, 0.33). Here k is in the reciprocal axes of the conventional cell."], "on_the_method": {"known_error": "On compounds with a large volume per atom in our tests, it missed measured formation enthalpies by 0.06 eV per atom and volumes by 1.7% on average. Its competing phases and elements may have used any of our builds. Put on one zero, their energies agreed within 0.13 meV per atom in nine of ten, but about one magnetic run in fifty ended in another state."}}, "run_times": {"relaxation_and_ground_state": ["The learned potential PET-MAD, first guess at the structure, which DFT may not use (10 atoms): 18 s on 4 vCPUs (AMD EPYC).", "r²SCAN+rVV10 single point, 4 runs (10 atoms): from 7 s (3×3×3 k-mesh) to 27 s (3×3×3 k-mesh, spin-polarised) on 4 vCPUs (Intel Xeon), summing to 72 s.", "r²SCAN+rVV10 relaxation, 3 runs (10 atoms): from 11 s (3×3×3 k-mesh, 2 steps) to 23 s (3×3×3 k-mesh, 9 steps) on 4 vCPUs (Intel Xeon), summing to 49 s.", "r²SCAN+rVV10 single point with band energies, 3 runs (10 atoms, 50 k-points): from 14 s (bands at 25 k-points) to 24 s (bands at 41 k-points) on 4 vCPUs (Intel Xeon), summing to 53 s.", "r²SCAN+rVV10+SOC single point with band energies (10 atoms, 3×3×3 k-mesh, bands at 11 k-points): 14 s on 16 vCPUs (Intel Xeon).", "Together these used 17 vCPU-minutes."]}}